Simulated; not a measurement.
{"formula": "RbHgICl2", "space_group": "Pmmn", "property": "Bader charges", "method": {"name": "r²SCAN+rVV10, with Bader's analysis of the density", "program": "our DFT code", "known_error": "In our tests on over 100 crystals, our DFT code's and VASP's mean charges of an element differed by 0.01 e in the median, and by about 0.3 e at most, in perchlorates, where our DFT code's match a calculation with all the electrons."}, "notes": ["A Bader charge is not an oxidation state: in a salt it's usually smaller, and in an alloy it also counts how the atoms share the space.", "Our own script averages the atoms' charges, and gives any maximum of the density on a bond between two like atoms of a non-metal or metalloid to those atoms.", "The values leave out spin–orbit coupling.", "The remaining notes are on the crystal's structure and ground state.", "The gap of a halide in r²SCAN+rVV10 is typically 25 to 35% too narrow, by our tests.", "With spin–orbit coupling a gap in r²SCAN+rVV10 is usually too narrow, so it needn't be nearer the real one than the gap without."], "caution": "The crystal's structure or ground state is in some doubt; see the notes after the results.", "structure": {"origin_choice": 2, "cell": {"a": 5.591, "b": 7.222, "c": 7.892}, "sites": [["Rb", "2a", 0.25, 0.25, 0.245], ["Hg", "2b", 0.25, 0.75, 0.4099], ["I", "2b", 0.25, 0.75, 0.0744], ["Cl", "4e", 0.25, 0.5023, 0.6351]], "relaxed_in": "r²SCAN+rVV10", "starting_structure": "a calculated one from the Alexandria database"}, "values": {"mean_charges_e": {"Rb": 0.86, "Hg": 0.69, "I": -0.31, "Cl": -0.62}, "mean_basin_volumes_Å3": {"Rb": 27.5, "Hg": 22.9, "I": 49.8, "Cl": 29.4}}, "ground_state": {"method": "r²SCAN+rVV10", "program": "our DFT code", "energy_above_hull_meV_per_atom": 45, "magnetic_order": "none"}, "notes_on_the_results": {"notes": ["The remaining notes are on the crystal's structure and ground state.", "The crystal's relaxation moved far from the starting structure.", "The crystal's relaxation began in space group P2_1/m with 10 atoms in the primitive cell, and ended within 0.03 Å of the higher symmetry of space group Pmmn."]}, "run_times": {"this_property": ["Our DFT code, r²SCAN+rVV10 single point with Bader charges (10 atoms, 120 k-points): 12 s on 16 vCPUs (Intel Xeon)."]}}